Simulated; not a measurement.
{"formula": "ZrO2", "space_group": "Pca2_1", "property": "Seebeck coefficient against doping and temperature", "of": {"carriers": "holes"}, "method": {"name": "Boltzmann equation at a constant relaxation time, on HSE06's bands with spin–orbit coupling, as our own script fitted them to its levels and r²SCAN's", "program": "The DFT code and BoltzTraP2 26.3.1", "known_error": "In our only tests with gaps over 1 eV in r²SCAN, on three oxides and TiCoSb, whose gaps reach 2.2 eV, it fell short of all 14 measured coefficients, typically by a third."}, "notes": ["BoltzTraP2 interpolated the bands from 441 k-points that symmetry leaves distinct, and misses further points near the edges by about 1 meV.", "Each mass is that of one parabolic band with as many holes and the same conductivity or Seebeck coefficient.", "The values without an axis are for grains of all orientations side by side.", "While one sign of carrier conducts, the coefficient depends on how the relaxation time changes with energy, and not on its length. The second set of values has scattering in proportion to the density of states, which in doped crystals missed measurements by more, nearly always falling short, and sometimes had the wrong sign.", "Doping only moves the Fermi level in the static crystal's bands, which is crude at 10²¹ per cm³. Phonon drag and polarons are left out, and whether the crystal can be so doped or so heated isn't calculated.", "The remaining notes are on the crystal's structure and ground state.", "The gap in r²SCAN is typically 20 to 30% too narrow, by our tests."], "caution": "Some of these results are doubtful; see the notes after them.", "structure": {"cell": {"a": 5.287, "b": 5.073, "c": 5.098}, "sites": [["Zr", "4a", 0.0306, 0.2335, 0], ["O", "4a", 0.1341, 0.4322, 0.3584], ["O", "4a", 0.2294, 0.9636, 0.7512]], "relaxed_in": "r²SCAN", "starting_structure": "a calculated one from the Materials Project"}, "values": {"net_doping_per_cm3": [1e+18, 1e+19, 1e+20, 1e+21], "seebeck_coefficient_microvolt_per_K": {"300 K": [612, 415, 229, 106], "600 K": [747, 549, 355, 186], "900 K": [820, 622, 425, 238]}, "seebeck_coefficient_with_scattering_by_density_of_states_microvolt_per_K": {"300 K": [536, 339, 151, 26], "600 K": [644, 446, 251, 89], "900 K": [717, 519, 323, 144]}, "seebeck_coefficient_by_axis_microvolt_per_K": {"a": {"300 K": [617, 420, 234, 115], "600 K": [756, 559, 364, 192], "900 K": [820, 622, 425, 235]}, "b": {"300 K": [590, 392, 200, 62], "600 K": [735, 538, 346, 209], "900 K": [882, 685, 490, 321]}, "c": {"300 K": [608, 411, 225, 97], "600 K": [728, 530, 336, 161], "900 K": [796, 598, 401, 214]}}, "conductivity_over_relaxation_time_1e18_per_ohm_m_s": {"300 K": [0.014, 0.14, 1.3, 10], "600 K": [0.01, 0.1, 1.0, 9.2], "900 K": [0.0086, 0.086, 0.85, 8.0]}, "conductivity_over_relaxation_time_by_axis_1e18_per_ohm_m_s": {"a": {"300 K": [0.025, 0.25, 2.4, 20], "600 K": [0.021, 0.21, 2.0, 19], "900 K": [0.017, 0.17, 1.7, 16]}, "b": {"300 K": [0.004, 0.04, 0.37, 2.0], "600 K": [0.0024, 0.024, 0.24, 1.8], "900 K": [0.0023, 0.023, 0.22, 2.2]}, "c": {"300 K": [0.012, 0.12, 1.1, 8.7], "600 K": [0.0084, 0.084, 0.82, 6.9], "900 K": [0.0062, 0.062, 0.61, 5.4]}}, "fermi_level_below_the_valence_band_top_eV": {"300 K": [-0.12, -0.06, 0.01, 0.11], "600 K": [-0.31, -0.19, -0.07, 0.07], "900 K": [-0.53, -0.35, -0.17, 0.02]}, "conductivity_mass_in_electron_masses": {"300 K": [2.1, 2.1, 2.2, 2.7], "600 K": [2.7, 2.7, 2.7, 3.1], "900 K": [3.3, 3.3, 3.3, 3.5]}, "seebeck_mass_in_electron_masses": {"300 K": [2.5, 2.5, 2.6, 3.9], "600 K": [3.6, 3.6, 3.7, 4.2], "900 K": [4.2, 4.2, 4.2, 4.4]}, "highest_power_factor_over_relaxation_time_1e10_W_per_m_K2_s": {"300 K": 12, "600 K": 32, "900 K": 45}, "doping_at_that_power_factor_per_cm3": {"300 K": 1e+21, "600 K": 1e+21, "900 K": 1e+21}, "seebeck_coefficient_at_that_power_factor_microvolt_per_K": {"300 K": 106, "600 K": 186, "900 K": 238}, "gap_of_these_bands_eV": 5.48}, "ground_state": {"method": "r²SCAN", "program": "dft", "energy_above_hull_meV_per_atom": 17, "magnetic_order": "none"}, "notes_on_the_results": {"notes": ["The bands are r²SCAN's, corrected by a fit to HSE06's own levels at 44 k-points. Near the edges the fit misses a point that is left out of it by about 2 meV, on average.", "The bands have a gap of 5.48 eV, against a gap of 4.39 eV in r²SCAN with spin–orbit coupling.", "Within 0.3 eV of their top, the valence bands have maxima at Γ (one valley), at Γ (one valley, 0.11 eV lower) and at Γ (one valley, 0.27 eV lower).", "The highest power factor is sought among the dopings of 10¹⁷ to 10²¹ per cm³ that give the coefficient the carriers' own sign, and leave the Fermi level within 0.5 eV of the gap. At 300, 600 and 900 K it is still rising at one of those limits.", "The remaining notes are on the crystal's structure and ground state.", "The crystal lies 17 meV per atom above another structure of this formula, a measured one (COD 2300296) in space group P2_1/c."]}, "run_times": {"this_property": ["r²SCAN+SOC single point with band energies, 7 runs (12 atoms, 72 k-points): from 14 s (bands at 14 k-points) to 1.8 min (bands at 130 k-points) on 16 vCPUs, summing to 5.0 min.", "r²SCAN+SOC single point with band energies (12 atoms, 72 k-points, bands at 3 k-points): 41 s on 4 vCPUs (Intel Xeon).", "Gaussian-process model of a hybrid's correction to the bands, 3 runs: 6 to 9 s each on 4 vCPUs (Intel Xeon), summing to 22 s.", "HSE06+SOC single point with band energies, 2 runs (12 atoms, 36 k-points, light settings): 3.9 min (bands at 14 k-points) and 9.6 min (bands at 18 k-points) on 16 vCPUs.", "BoltzTraP2, band interpolation and Boltzmann transport (12 atoms, 26 bands, 441 irreducible k-points): 12 s on 4 vCPUs (Intel Xeon).", "BoltzTraP2, band interpolation and search for valleys (12 atoms, 26 bands, 441 irreducible k-points): 5 s on 4 vCPUs (Intel Xeon).", "Together these used 5.0 vCPU-hours."]}}